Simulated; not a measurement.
{"formula": "Ag2ScNpO6", "space_group": "P2_1/c", "property": "electric field gradients and quadrupole couplings", "method": {"name": "r²SCAN", "program": "dft", "known_error": "In our tests on 74 crystals, 83 quadrupole couplings of various elements lay typically 10% from the measured ones, and within 25% four times in five, though small ones can be far off."}, "notes": ["The gradients are for atoms at rest. Vzz is the tensor's principal value of largest size. A coupling is the size of eQVzz/h, for the isotope's tabulated quadrupole moment Q (Stone, IAEA, INDC(NDS)-0833, 2021). A site's number counts its element's sites in the structure's order.", "Spin–orbit coupling is left out, which can move the gradients at and beside Np. In our tests it moved some heavy elements' by next to nothing, and Bi's in Bi₂Se₃ by over half.", "The remaining notes are on the crystal's structure and ground state.", "Where empty 5f levels set the gap, that in r²SCAN can be far narrower than a hybrid functional's, and we haven't tested it against measurement.", "With spin–orbit coupling a gap in r²SCAN is usually too narrow, so it needn't be nearer the real one than the gap without."], "caution": "Some of these results are doubtful; see the notes after them.", "structure": {"cell": {"a": 5.603, "b": 5.719, "c": 9.793, "beta": 124.91}, "sites": [["Ag", "4e", 0.2462, 0.023, 0.7513], ["Sc", "2a", 0, 0, 0], ["Np", "2d", 0.5, 0, 0.5], ["O", "4e", 0.1644, 0.2025, 0.4538], ["O", "4e", 0.2582, 0.7115, 0.4563], ["O", "4e", 0.3409, 0.0237, 0.2545]], "relaxed_in": "r²SCAN", "starting_structure": "a calculated one from the Alexandria database"}, "values": {"sites": {"Ag": {"Vzz_1e21_V_per_m2": -4.19, "asymmetry": 0.78}, "Sc": {"Vzz_1e21_V_per_m2": 0.4, "asymmetry": 0.6, "Vzz_axis": "at 69° to its shortest bond (to O)", "isotope": "45Sc", "quadrupole_coupling_size_MHz": 2.13, "highest_NQR_line_MHz": 0.439}, "Np": {"Vzz_1e21_V_per_m2": null}, "O1": {"Vzz_1e21_V_per_m2": 1.96, "asymmetry": 0.59, "isotope": "17O", "quadrupole_coupling_size_MHz": 1.22, "highest_NQR_line_MHz": 0.345}, "O2": {"Vzz_1e21_V_per_m2": 2.31, "asymmetry": 0.4, "isotope": "17O", "quadrupole_coupling_size_MHz": 1.43, "highest_NQR_line_MHz": 0.417}, "O3": {"Vzz_1e21_V_per_m2": 2.03, "asymmetry": 0.83, "isotope": "17O", "quadrupole_coupling_size_MHz": 1.26, "highest_NQR_line_MHz": 0.342}}}, "ground_state": {"method": "r²SCAN", "program": "dft", "energy_above_hull_meV_per_atom": 46, "magnetic_order": "none"}, "notes_on_the_results": {"notes": ["In 10²¹ V/m², Vzz comes out as −8.77 (asymmetry 0.68) at Np. That isn't given as a value, since the f shell may be partly filled, and this calculation can't be relied on for which of its orbitals are filled.", "Where the asymmetry is near 1, Vzz's sign and axis say little."]}, "run_times": {"this_property": ["r²SCAN single point with electric field gradients (20 atoms, 150 k-points): 22 s on 16 vCPUs (Intel Xeon)."]}}